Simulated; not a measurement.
{"formula": "FePt3Al", "space_group": "C2/c", "property": "magnetic moments under pressure", "method": {"name": "r²SCAN, from cells of slightly less and more volume with the shape and atoms relaxed, at 0 K", "program": "dft", "known_error": "In our tests of r²SCAN on three strongly magnetic metals, the net moment's fall with pressure was within 12% of the measured one in two of them, but three times too small in YFe₂, and in 29 crystals whose d ln m/d ln V was 1 or more, another meta-GGA found no magnetic order in half, and typically differed by a factor of two in the rest."}, "notes": ["The values leave out spin–orbit coupling.", "The remaining notes are on the crystal's structure and ground state.", "r²SCAN puts the magnetic metals Cr, Fe and Co too low in energy beside many of their compounds, so one that has been made can seem unstable, most of all where that element is among its competing phases.", "r²SCAN can give a metal moments that are too large, or that the real one lacks, and can choose the wrong order."], "values": {"log_moment_slope_with_log_volume": 0.35, "hydrostatic_bulk_modulus_GPa": 215}, "structure": {"cell": {"a": 4.472, "b": 14.823, "c": 4.471, "beta": 102.26}, "sites": [["Fe", "4e", 0, 0.1467, 0.25], ["Pt", "4e", 0, 0.5619, 0.25], ["Pt", "4e", 0, 0.7507, 0.25], ["Pt", "4e", 0, 0.9407, 0.25], ["Al", "4e", 0, 0.3521, 0.25]], "relaxed_in": "r²SCAN", "starting_structure": "a calculated one from the Alexandria database"}, "ground_state": {"method": "r²SCAN", "program": "dft", "energy_above_hull_meV_per_atom": 52, "magnetic_order": "ferromagnetic"}, "notes_on_the_results": {"notes": ["With 2% less and more volume (steps of 0.02 in ln V), and the shape and atoms relaxed, in the same magnetic order, the pressure changes by +4.51 and −4.08 GPa, which is a bulk modulus of 215 GPa. Each 1% of volume changes a by 0.29%, b by 0.40% and c by 0.30%, and the angles too.", "The integral of the spin density's size, which is 0.86 μB per atom, changes by −0.71% when squeezed and by +0.67% when stretched, so d ln m/d ln V is 0.35. The net moment changes by −0.024 and +0.022 μB per formula unit."]}, "run_times": {"this_property": ["r²SCAN relaxation in a fixed cell, 9 runs (10 atoms, 675 k-points, spin-polarised): from 53 s (2 steps) to 2.2 min (4 steps) on 16 vCPUs (Intel Xeon), summing to 12 min."]}}